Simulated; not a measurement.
{"material": "amorphous SiO₂/largely crystalline HfO₂ with an oxide layer of 75% Pb and 25% Cs", "family": "dipole layers between amorphous silica and largely crystalline hafnia", "design": {"dopant": "Cs", "codopant": "Pb", "share": 75}, "added_cations_1e14_per_cm2": {"Cs": 1.81, "Pb": 5.44}, "method": "Learned potentials made this structure. NEP89 quenched the two films, and PET-MAD relaxed them, and then, with every mass set to 25 u, melted the middle of the stack at 5000 K, held it at 3200 K for 4.5 ps, cooled it to 1400 K in 9 ps and then to 100 K, and relaxed it. r²SCAN at 500 eV (PAW, Γ point, dipole correction) then relaxed it for up to 12 steps, towards 0.12 eV/Å. Atoms tagged 0 stayed where the potentials put them, and those tagged 2 moved as one body. The undoped stacks' and crystalline oxides' values were calculated beforehand in the DFT code, with the same PAW files. A threshold shift is the vacuum step of a blank, which is the same stack with a layer of HfO₂, less this stack's.", "check_against_measurements": "This method missed its check: for six elements, differences between mean shifts were 0.32 V off, where 0.25 was allowed and predicting no change gives 0.44. That supports a large change's direction, and not its size. The other quantities are unchecked. No measured shift was compared for Cs. No measured shift was compared for Pb.", "limits": "There is no silicon channel, gate metal or fixed charge, and the layer was put at the interface by hand. The potentials have no explicit long-range electrostatics. PET-MAD's energies favour large dipoles more than r²SCAN's do, so it probably exaggerates differences between layers. The slab's free faces can set its gap. The melt's height is fixed by an assumed volume for each oxide, which the added thickness mostly repeats.", "note": "This is one small glass. Its step scatters from glass to glass by 0.6 to 1.2 V, depending on the layer, so only the mean of many is a prediction. A state's shares are as the DFT code divides it among the atoms, and another division would give other shares.", "zero_of_the_shifts": "The blank only adds HfO₂ to HfO₂, which should shift nothing, yet its vacuum step lies 0.26 ± 0.05 V from that of the stack with no layer, for an unknown cause. So the zero of these shifts is unsure by about that much, and those from the blank were mostly more negative than the measured ones.", "threshold_shift_of_all_cells_V": {"mean": -1.32, "standard_error": 0.08, "cells": 127, "mean_from_the_stack_with_no_layer": -1.052}, "r2SCAN": {"vacuum_step_hafnia_less_silica_eV": -1.14, "slab_gap_eV": 2.842, "highest_filled_state_shares": {"O": 0.93, "Si": 0.0, "Hf": 0.05, "Pb": 0.02, "Cs": 0.0}, "lowest_empty_state_shares": {"O": 0.35, "Si": 0.02, "Hf": 0.0, "Pb": 0.62, "Cs": 0.01}, "threshold_shift_V": -0.448, "largest_force_left_eV_per_angstrom": 0.369, "dopants": {"Cs": {"effective_coordination_number": 5.02, "oxygen_bond_angstrom": 3.078, "share_of_its_oxygens_on_Si": 0.5, "share_of_its_oxygens_on_Hf": 0.58}, "Pb": {"effective_coordination_number": 3.82, "oxygen_bond_angstrom": 2.334, "share_of_its_oxygens_on_Si": 0.63, "share_of_its_oxygens_on_Hf": 0.37}}, "Si_O_Si_bridges": 43, "oxygens_on_one_Si": 10, "O_O_bonds": 0}, "structure_from_the_learned_potentials": {"cell_angstrom": [10.5, 10.5, 30.0], "elements": "O Si O O Si O O O O O O O Si Si O O Si Si O O Si O O O O O O Si Si O Si Si O Si Si Si O Si O O O Si Si O O O O O Si Si O O Si Si O O O O O O Si O O O O Si O O O O Si O O O O Hf O O Hf O O O O O O O Hf O O O O O O Hf O O O O Hf O O O Hf Hf O O Hf Hf O O O O O O O O Hf O Hf O Hf Hf O Hf O Hf O Hf O Hf Hf O Hf O O Hf O Hf Hf O O Hf O Hf Pb O Cs O Pb O Cs Pb O Pb O O Pb Pb O", "tags": "111010100010011100000100100111111011000101011111000100100001010010110010122222112211112221212122112212111122211111121222122221212111212122211211111111111111111", "positions_angstrom": [[1.331, 3.378, 11.876], [2.024, 7.469, 11.901], [10.025, 1.842, 11.029], [10.174, 3.996, 5.29], [7.675, 1.687, 13.931], [6.128, 1.006, 5.768], [5.869, 1.804, 10.337], [4.032, 7.667, 8.391], [0.287, 7.834, 7.606], [8.171, 8.088, 7.956], [7.634, 1.467, 12.284], [9.475, 1.37, 5.681], [5.433, 10.312, 6.662], [3.034, 3.182, 9.109], [9.89, 8.444, 9.903], [6.183, 6.888, 12.729], [9.619, 8.668, 8.356], [2.504, 10.096, 6.924], [2.319, 4.42, 5.669], [2.261, 8.677, 6.122], [0.765, 8.012, 6.062], [6.993, 6.725, 10.137], [1.303, 0.606, 6.551], [10.314, 9.224, 5.451], [8.607, 7.59, 12.051], [5.412, 8.695, 6.345], [7.575, 3.194, 5.592], [2.56, 4.458, 11.825], [6.399, 6.974, 14.404], [3.464, 3.998, 10.52], [7.408, 6.597, 11.71], [8.678, 0.954, 11.141], [10.014, 4.26, 9.972], [4.936, 7.294, 7.087], [8.188, 4.638, 13.822], [0.43, 3.07, 10.553], [6.409, 2.52, 7.894], [6.594, 1.3, 8.956], [6.242, 6.45, 7.534], [1.442, 2.843, 9.309], [8.523, 5.543, 8.514], [9.72, 8.573, 11.481], [10.264, 0.127, 6.335], [8.041, 0.892, 9.655], [3.717, 1.774, 8.975], [2.42, 8.052, 10.457], [9.187, 1.53, 14.439], [5.044, 6.554, 15.159], [9.132, 2.937, 5.999], [0.816, 5.0, 5.922], [6.099, 10.469, 8.145], [2.941, 7.702, 13.183], [6.217, 2.586, 6.269], [9.75, 4.507, 8.388], [4.563, 9.501, 10.242], [9.269, 3.171, 7.603], [0.504, 5.069, 7.52], [4.152, 6.164, 6.211], [0.719, 6.55, 5.358], [0.586, 8.208, 12.239], [3.755, 4.588, 6.441], [7.943, 5.082, 12.192], [2.544, 9.824, 8.516], [3.454, 4.271, 8.005], [1.796, 5.87, 11.665], [7.463, 6.754, 8.527], [6.692, 0.782, 14.828], [9.632, 4.228, 14.32], [3.888, 0.28, 6.521], [4.923, 3.544, 5.943], [3.425, 8.76, 9.408], [9.679, 10.195, 7.798], [7.192, 3.301, 13.944], [2.778, 2.5, 22.69], [0.053, 2.492, 22.884], [4.182, 7.741, 23.18], [2.811, 0.743, 24.641], [8.062, 0.744, 24.641], [10.375, 4.176, 19.052], [3.85, 0.824, 20.977], [0.046, 5.988, 22.889], [8.056, 4.242, 24.655], [1.214, 0.631, 20.582], [6.931, 7.395, 19.782], [9.117, 2.595, 19.148], [7.583, 5.861, 14.68], [9.429, 4.239, 23.18], [2.806, 4.24, 24.65], [0.372, 0.737, 24.699], [3.646, 2.305, 18.903], [2.77, 5.986, 22.693], [1.186, 2.446, 18.842], [8.02, 5.986, 22.694], [8.184, 6.009, 20.547], [8.029, 2.502, 22.694], [0.053, 9.486, 22.881], [5.817, 9.356, 17.646], [3.605, 9.482, 19.072], [1.52, 2.491, 24.272], [8.059, 7.739, 24.645], [9.656, 1.372, 17.033], [5.618, 7.746, 24.71], [5.144, 8.086, 19.236], [10.239, 2.823, 15.762], [9.29, 4.217, 21.087], [9.018, 9.68, 18.813], [4.182, 4.243, 23.179], [6.771, 2.494, 24.277], [5.299, 9.491, 22.888], [1.52, 4.565, 20.18], [3.599, 4.435, 13.045], [1.584, 7.712, 20.292], [8.883, 0.722, 20.956], [3.902, 4.174, 20.974], [4.018, 6.383, 18.936], [0.368, 7.74, 24.705], [7.809, 2.658, 20.613], [5.622, 0.743, 24.702], [9.434, 7.737, 23.177], [5.615, 4.242, 24.709], [4.975, 0.602, 18.99], [4.188, 0.744, 23.176], [2.807, 7.739, 24.647], [6.766, 5.992, 24.28], [5.304, 2.495, 22.887], [10.218, 0.81, 18.997], [5.296, 5.994, 22.894], [2.404, 9.505, 20.64], [2.777, 9.49, 22.692], [2.794, 6.13, 20.548], [8.009, 9.338, 20.503], [6.828, 4.456, 20.39], [1.519, 9.487, 24.272], [4.094, 7.807, 21.092], [8.029, 9.49, 22.692], [2.524, 2.522, 20.545], [0.365, 4.238, 24.706], [9.439, 0.739, 23.175], [6.769, 9.491, 24.274], [1.619, 2.226, 15.682], [9.331, 5.854, 18.986], [1.515, 5.986, 24.276], [6.38, 1.95, 19.414], [2.353, 1.493, 17.376], [8.142, 10.057, 16.365], [1.276, 10.458, 17.889], [1.355, 0.263, 13.539], [6.877, 8.421, 14.902], [5.768, 3.671, 11.746], [4.204, 0.846, 17.026], [0.421, 7.55, 17.362], [3.956, 0.876, 10.958], [0.013, 4.264, 17.086], [4.946, 9.637, 15.538], [9.262, 10.08, 11.78], [9.142, 7.765, 21.127], [5.22, 4.208, 18.866], [3.051, 5.992, 14.657], [6.094, 9.793, 20.184]]}, "structure_after_r2SCAN": {"cell_angstrom": [10.5, 10.5, 30.0], "elements": "O Si O O Si O O O O O O O Si Si O O Si Si O O Si O O O O O O Si Si O Si Si O Si Si Si O Si O O O Si Si O O O O O Si Si O O Si Si O O O O O O Si O O O O Si O O O O Si O O O O Hf O O Hf O O O O O O O Hf O O O O O O Hf O O O O Hf O O O Hf Hf O O Hf Hf O O O O O O O O Hf O Hf O Hf Hf O Hf O Hf O Hf O Hf Hf O Hf O O Hf O Hf Hf O O Hf O Hf Pb O Cs O Pb O Cs Pb O Pb O O Pb Pb O", "tags": "111010100010011100000100100111111011000101011111000100100001010010110010122222112211112221212122112212111122211111121222122221212111212122211211111111111111111", "positions_angstrom": [[1.372, 3.476, 11.871], [1.966, 7.576, 11.905], [10.224, 1.741, 10.924], [10.174, 3.996, 5.29], [8.145, 2.07, 13.84], [6.128, 1.006, 5.768], [5.882, 1.724, 10.368], [4.032, 7.667, 8.391], [0.287, 7.834, 7.606], [8.171, 8.088, 7.956], [7.86, 1.842, 12.206], [9.475, 1.37, 5.681], [5.433, 10.312, 6.662], [3.084, 3.21, 9.134], [9.875, 8.524, 9.912], [6.039, 7.176, 12.594], [9.619, 8.668, 8.356], [2.504, 10.096, 6.924], [2.319, 4.42, 5.669], [2.261, 8.677, 6.122], [0.765, 8.012, 6.062], [6.908, 6.846, 10.063], [1.303, 0.606, 6.551], [10.314, 9.224, 5.451], [8.55, 7.644, 12.0], [5.412, 8.695, 6.345], [7.575, 3.194, 5.592], [2.602, 4.57, 11.809], [6.303, 7.318, 14.241], [3.504, 4.064, 10.516], [7.264, 6.775, 11.63], [8.762, 1.067, 11.082], [9.999, 4.219, 9.972], [4.936, 7.294, 7.087], [8.172, 5.0, 13.712], [0.5, 3.088, 10.546], [6.409, 2.52, 7.894], [6.594, 1.3, 8.956], [6.242, 6.45, 7.534], [1.497, 2.905, 9.298], [8.523, 5.543, 8.514], [9.652, 8.665, 11.481], [10.264, 0.127, 6.335], [8.086, 1.008, 9.614], [3.758, 1.796, 9.001], [2.372, 8.114, 10.449], [9.715, 2.152, 14.061], [5.016, 6.972, 15.111], [9.132, 2.937, 5.999], [0.816, 5.0, 5.922], [6.099, 10.469, 8.145], [2.868, 7.874, 13.182], [6.217, 2.586, 6.269], [9.75, 4.507, 8.388], [4.566, 9.491, 10.233], [9.269, 3.171, 7.603], [0.504, 5.069, 7.52], [4.152, 6.164, 6.211], [0.719, 6.55, 5.358], [0.526, 8.328, 12.239], [3.755, 4.588, 6.441], [7.703, 5.245, 12.103], [2.544, 9.824, 8.516], [3.454, 4.271, 8.005], [1.8, 5.966, 11.674], [7.463, 6.754, 8.527], [7.352, 1.022, 14.776], [9.714, 4.89, 13.998], [3.888, 0.28, 6.521], [4.923, 3.544, 5.943], [3.417, 8.76, 9.406], [9.679, 10.195, 7.798], [7.406, 3.558, 14.012], [3.298, 3.598, 22.248], [0.572, 3.59, 22.443], [4.702, 8.84, 22.738], [3.33, 1.841, 24.199], [8.581, 1.842, 24.2], [10.886, 5.209, 18.458], [4.388, 1.917, 20.546], [0.566, 7.086, 22.447], [8.576, 5.341, 24.214], [1.766, 1.745, 20.198], [7.475, 8.474, 19.382], [9.593, 3.679, 18.65], [7.46, 6.178, 14.55], [9.948, 5.337, 22.739], [3.326, 5.338, 24.209], [0.891, 1.835, 24.258], [4.124, 3.419, 18.478], [3.289, 7.084, 22.251], [1.68, 3.474, 18.4], [8.539, 7.084, 22.253], [8.78, 7.089, 20.076], [8.548, 3.6, 22.253], [0.572, 10.585, 22.439], [6.327, 9.89, 17.035], [4.184, 10.526, 18.66], [2.039, 3.589, 23.831], [8.578, 8.838, 24.204], [10.26, 2.344, 16.638], [6.137, 8.844, 24.268], [5.647, 9.085, 18.846], [10.735, 3.602, 15.283], [9.842, 5.301, 20.629], [9.568, 10.654, 18.413], [4.702, 5.341, 22.738], [7.29, 3.592, 23.835], [5.818, 10.589, 22.446], [2.03, 5.645, 19.634], [3.675, 4.601, 12.993], [2.101, 8.803, 19.894], [9.4, 1.816, 20.49], [4.394, 5.285, 20.551], [4.495, 7.424, 18.525], [0.887, 8.838, 24.263], [8.355, 3.776, 20.171], [6.142, 1.841, 24.261], [9.954, 8.836, 22.735], [6.134, 5.341, 24.267], [5.441, 1.752, 18.724], [4.707, 1.843, 22.734], [3.326, 8.838, 24.206], [7.286, 7.09, 23.838], [5.823, 3.593, 22.446], [10.687, 1.842, 18.536], [5.815, 7.092, 22.452], [2.919, 10.594, 20.2], [3.296, 10.588, 22.25], [3.289, 7.182, 20.136], [8.544, 10.398, 20.074], [7.38, 5.578, 19.933], [2.038, 10.585, 23.831], [4.608, 8.871, 20.673], [8.548, 10.588, 22.251], [2.973, 3.643, 20.1], [0.884, 5.336, 24.265], [9.958, 1.837, 22.733], [7.288, 10.59, 23.833], [2.145, 3.008, 15.207], [9.861, 6.91, 18.45], [2.034, 7.085, 23.835], [6.855, 3.092, 19.049], [2.867, 2.486, 16.974], [8.295, 9.8, 16.046], [1.858, 11.443, 17.581], [1.385, 0.363, 13.765], [6.874, 8.782, 14.551], [5.794, 3.606, 11.835], [4.751, 1.782, 16.714], [1.268, 8.64, 17.104], [3.948, 0.856, 10.961], [0.597, 5.166, 16.508], [5.251, 10.552, 15.196], [9.116, 10.149, 11.789], [9.698, 8.84, 20.686], [5.754, 5.298, 18.413], [3.096, 6.155, 14.627], [6.648, 10.873, 19.625]]}, "run_times": ["melt and quench of 2 cells with the learned potential PET-MAD, 64 runs (159 atoms): 3,173 to 6,071 s each on 4 vCPUs (AMD EPYC).", "r²SCAN relaxation, 127 runs (159 atoms): 117 to 1,198 s each on 16 vCPUs (AMD EPYC, Intel Xeon).", "HSE06 single point, 4 runs (159 atoms): 474 to 796 s each on 16 vCPUs (AMD EPYC, Intel Xeon)."]}